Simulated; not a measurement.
{"material": "amorphous Y₂O₃", "defect": "Y vacancy", "method": "These results are calculated by density functional theory, in the hybrid HSE06 unless a key names another functional. The film is modelled by 6 periodic cells, with no surface, which were chosen from 12 for a low energy and a wide gap. First the learned potential PET-MAD-S 1.6 quenched them from the melt at about 600 K/ps, with springs to keep hot anions from pairing. r²SCAN then aged each by keeping whichever of over 100 local disturbances lowered it, and r²SCAN+rVV10 relaxed it to zero stress. Plain r²SCAN then relaxed its atoms once more. Each site is a random Y atom of a cell. The film only relaxes about the defect, and isn't melted or annealed with it. The search can move the defect by a bond or more, and to another place at each charge. Our plane-wave PAW DFT code relaxed each charge at fixed volume and spin, first in r²SCAN (500 eV) from distorted starts and from the neighbouring charges' structures, and then in HSE06 (450 eV) from the best of those, at the k-point (¼, ¼, ¼), with Γ too for the band edges. Spin–orbit coupling and zero-point motion are left out. Charged cells have Kumagai and Oba's correction, and vertical levels that of Gake et al., both in our own code, with the film's dielectric constants from perturbation theory in r²SCAN, at Γ in one to three of its cells.", "known_error": "In our tests, mostly on vacancies, H and main-group guests in oxides and nitrides, a site's thermodynamic level in HSE06 moved by 0.05 eV in VASP at the same structures (root mean square), by 0.2 in a cell four times as large, and by 0.2 with 60% more starts, which moved a mean of six sites by 0.1. Most hardly moved, and a few by 1 eV or more. Those starts moved HSE06's vertical levels by 0.4 eV, and formation energies in both HSE06 and r²SCAN by 0.2, apart from two sites in Si₃N₄. Where we compared them, HSE06's gaps of such cells lay from about 1.5 eV under measured ones (SiO₂ and AlN) to about 1 over (Nb₂O₅), so whether a level near an edge is in a real film's gap isn't settled.", "check_against_measurements": "In HSE06, eleven vertical levels in amorphous oxides were 0.9 eV from measured absorption, photoemission and detrapping energies (root mean square), which misses our bar of 0.6, though an absorption also has the attraction that these leave out. The error in a change was 1.2 eV, against 2.1 for predicting none. HSE06's thermodynamic levels in two silicate glasses failed against redox potentials in melts: under 80% of pairs were in order, and changes were worse than predicting none. A melt compensates each charge and these cells don't, and the errors follow the defect's charge, by about 1 eV for each unit.", "definitions": "A level is the Fermi level at which two relaxed charges are equal in energy, whatever barrier lies between them. A vertical level keeps the atoms of its first charge, and has no attraction between electron and hole. Each method's edges are its own highest filled and lowest empty levels of the same cell with nothing added. They can be tail states, and they and the film's own traps can lie on the miscoordinated atoms that a fast quench leaves. U is the level at which a charge gains an electron less that at which it loses one. It is given only at sites where every carrier is on or beside the defect, so its mean needn't be the difference of the mean levels. A carrier counts as spread if under about half of it lies in a sphere of 15 atoms' volume. So small a cell can't hold a shallow, hydrogen-like state. A state with no unpaired electron is spin-restricted. Each method has its own state of each charge, which is the lowest that it found, except that one with a spread carrier has to be 0.7 eV lower to count, and one with a carrier trapped elsewhere 0.5 eV. Charges that weren't tried can be lower, as the film itself can trap further carriers. A bond is any contact within 0.45 Å of the covalent radii's sum that no third atom bridges at over 80°. Formation energies have the Fermi level at the method's own valence edge, and exchange atoms with hcp Y. They leave out what the glass itself gained, where undoing the defect shows a gain. An atom's spin or share is that in its Voronoi cell.", "charges_tried": ["−1", "−2", "−3"], "site": "6 of 6", "place_angstrom": [6.04, 8.44, 6.84], "bonds_of_the_Y_that_was_there_in_r2scan": "O at 2.26, O at 2.26, O at 2.31, O at 2.31, O at 2.35, O at 2.36 Å", "the_host_cells_atoms_by_number_of_bonds_in_r2scan": {"O": {"3": 6, "4": 49, "5": 8}, "Y": {"5": 8, "6": 24, "7": 10}}, "structure_before_relaxing_made_from_the_r2scan_host": {"lattice_angstrom": [[11.605, -0.215, 0.183], [-0.215, 11.305, 0.391], [0.176, 0.379, 11.772]], "positions_angstrom": {"O1": [-0.41, 0.93, 12.12], "O2": [6.47, 3.55, 2.12], "O3": [4.42, 1.13, 8.62], "O4": [11.68, 0.71, 3.46], "O5": [8.88, 2.9, -0.3], "O6": [1.23, 11.81, 10.19], "O7": [3.0, 3.74, 3.3], "O8": [2.15, 9.4, 5.01], "O9": [9.16, 2.16, 5.66], "O10": [8.47, 10.74, 4.76], "O11": [7.64, 7.24, 1.96], "O12": [4.98, 7.55, 0.39], "O13": [8.04, 4.28, 8.83], "O14": [4.86, 3.92, 7.53], "O15": [8.66, 6.51, 5.47], "O16": [3.49, 5.86, 12.77], "O17": [0.85, 2.41, 6.83], "O18": [4.83, 4.09, 11.11], "O19": [11.3, 9.47, 8.98], "O20": [5.01, 6.1, 3.46], "O21": [5.11, 1.3, 1.24], "O22": [7.23, 9.46, 10.69], "O23": [4.6, -0.33, 10.94], "O24": [2.34, 4.78, 6.67], "O25": [6.36, 1.34, 4.34], "O26": [8.98, 1.95, 2.37], "O27": [11.36, -3.45, 5.2], "O28": [9.47, 0.13, 8.79], "O29": [1.27, 5.85, 9.19], "O30": [10.18, 9.02, 3.08], "O31": [7.47, 10.83, 1.96], "O32": [4.38, 6.94, 6.11], "O33": [2.37, 1.24, 0.44], "O34": [9.74, 6.92, 9.36], "O35": [5.02, 9.41, 8.68], "O36": [10.98, -0.19, 6.25], "O37": [11.0, 2.53, 9.35], "O38": [3.23, 0.76, 3.18], "O39": [2.44, 7.26, 3.02], "O40": [6.64, 6.77, 8.23], "O41": [6.85, 1.7, 10.5], "O42": [1.17, 6.44, 0.11], "O43": [11.4, 6.46, 3.01], "O44": [8.24, 9.14, 7.31], "O45": [4.02, 2.17, 5.59], "O46": [4.13, 6.34, 9.62], "O47": [10.5, 8.8, 11.59], "O48": [11.62, 3.65, 3.72], "O49": [10.12, 5.8, 12.34], "O50": [1.66, 9.56, 1.69], "O51": [8.98, 4.79, 3.36], "O52": [2.45, 3.23, 9.67], "O53": [2.2, -0.04, 7.03], "O54": [4.93, 9.97, 5.59], "O55": [4.92, 9.47, 2.63], "O56": [7.24, 1.13, 7.72], "O57": [1.97, 8.42, 8.15], "O58": [10.48, 4.89, 6.88], "O59": [6.31, 4.12, 5.04], "O60": [6.84, 8.33, 4.67], "O61": [0.95, 3.95, 12.55], "O62": [1.82, 8.77, -0.97], "O63": [6.85, 6.02, 11.0], "Y64": [6.01, 2.39, 6.48], "Y65": [12.11, 10.28, 11.99], "Y66": [0.63, 9.45, 6.77], "Y67": [9.24, 9.2, 9.6], "Y68": [9.89, -0.1, 2.38], "Y69": [11.25, 1.9, 5.21], "Y70": [2.97, 6.59, 7.81], "Y71": [7.95, 2.93, 3.99], "Y72": [4.27, 2.02, 10.8], "Y73": [4.12, 8.07, 4.18], "Y74": [10.21, 3.65, 1.7], "Y75": [6.04, 11.23, 9.72], "Y76": [6.54, 8.94, 1.12], "Y77": [1.57, 5.32, 2.31], "Y78": [12.02, 4.1, 8.07], "Y79": [7.13, 6.16, 3.88], "Y80": [2.92, 10.37, 9.27], "Y81": [4.12, 4.8, 5.22], "Y82": [8.73, 6.05, 7.61], "Y83": [3.48, 10.9, 1.71], "Y84": [4.79, 2.4, 3.14], "Y85": [0.05, 0.7, 8.11], "Y86": [0.46, 7.74, 9.99], "Y87": [3.21, 11.25, 5.59], "Y88": [0.73, 8.62, 3.51], "Y89": [3.0, 2.51, 7.56], "Y90": [2.8, 7.74, 0.74], "Y91": [7.24, 1.73, 0.84], "Y92": [6.44, 10.56, 4.01], "Y93": [8.85, 5.36, 10.76], "Y94": [1.61, 2.08, 2.36], "Y95": [0.57, 1.98, -0.86], "Y96": [9.12, 8.68, 5.16], "Y97": [5.59, 5.66, 12.82], "Y98": [9.82, 7.26, 1.63], "Y99": [5.84, 4.81, 9.26], "Y100": [2.65, 5.15, 10.88], "Y101": [10.55, 5.49, 4.78], "Y102": [8.75, 2.23, 9.43], "Y103": [8.59, 11.41, 6.92], "Y104": [5.78, 7.83, 10.08]}}, "gap_in_hse06_ev": 5.1, "gap_in_r2scan_ev": 4.08, "levels": [{"charges": "−1/−2", "above_valence_edge_in_hse06_ev": 1.65, "below_conduction_edge_in_hse06_ev": 3.45, "above_valence_edge_in_r2scan_ev": 0.63, "notes_on_hse06": ["Here a carrier lies mainly on the film's atoms beyond the defect's first neighbours at charge −1 and −2, in a trap that the film has anyway or that the defect made, or the defect has moved."]}, {"charges": "−2/−3", "above_valence_edge_in_hse06_ev": 1.48, "below_conduction_edge_in_hse06_ev": 3.62, "above_valence_edge_in_r2scan_ev": 0.75, "notes_on_hse06": ["Here a carrier lies mainly on the film's atoms beyond the defect's first neighbours at charge −2, in a trap that the film has anyway or that the defect made, or the defect has moved."]}, {"charges": "−1/−3", "above_valence_edge_in_hse06_ev": 1.57, "below_conduction_edge_in_hse06_ev": 3.54, "above_valence_edge_in_r2scan_ev": 0.69, "notes_on_hse06": ["Here a carrier lies mainly on the film's atoms beyond the defect's first neighbours at charge −1, in a trap that the film has anyway or that the defect made, or the defect has moved."]}], "states_in_hse06": [{"charge": "−1", "unpaired_electrons": 0, "carriers": "some trapped elsewhere in the film", "lowest_of_the_charges_tried_at_fermi_levels": "below 1.57 eV", "formation_energy_in_r2scan_ev": 11.99, "correction_included_in_hse06_ev": 0.6, "new_bonds_between_anions": ["O16–O42 at 1.47 Å"], "trapped_pairs": [{"what": "two holes, in a new bond", "mainly_on": [{"atom": "O16", "from_where_the_vacancy_was_made_angstrom": 6.9, "bonds": "O at 1.47, Y at 2.23, Y at 2.25, Y at 2.40 Å"}, {"atom": "O42", "from_where_the_vacancy_was_made_angstrom": 6.9, "bonds": "O at 1.47, Y at 2.26, Y at 2.28, Y at 2.30 Å"}]}], "other_minima": [{"uncorrected_energy_over_this_in_hse06_ev": 0.64, "unpaired_electrons": 0, "carriers": "on or beside the defect"}, {"uncorrected_energy_over_this_in_hse06_ev": 0.74, "unpaired_electrons": 2}, {"uncorrected_energy_over_this_in_hse06_ev": 1.03, "unpaired_electrons": 2}, {"uncorrected_energy_over_this_in_hse06_ev": 1.3, "unpaired_electrons": 2}], "unpaired_electrons_tried_in_either_method": [0, 2], "starts": {"HSE06": 6, "r²SCAN": 28}, "largest_force_ev_per_angstrom": 0.018, "relaxed_positions_of_atoms_that_moved_over_0.15_angstrom": {"O4": [11.6, 0.86, 3.46], "O8": [1.75, 9.65, 5.07], "O11": [7.67, 6.93, 1.66], "O12": [5.04, 7.42, 0.18], "O13": [8.2, 4.28, 8.82], "O16": [3.28, 5.93, 12.68], "O19": [11.34, 9.59, 9.09], "O20": [5.09, 6.04, 3.18], "O21": [5.51, 0.86, 1.92], "O23": [4.48, -0.14, 11.02], "O25": [6.47, 1.33, 4.53], "O27": [11.24, -3.47, 5.1], "O31": [7.6, 10.71, 1.82], "O32": [4.09, 6.77, 5.86], "O33": [2.53, 1.48, 0.51], "O35": [4.76, 9.53, 8.98], "O36": [10.98, -0.04, 6.31], "O38": [3.13, 0.9, 3.24], "O40": [6.76, 6.63, 8.3], "O42": [1.88, 6.2, 0.43], "O44": [8.78, 9.08, 7.3], "O46": [4.18, 6.28, 9.42], "O48": [11.7, 3.75, 3.85], "O49": [10.35, 5.8, 12.23], "O54": [4.72, 10.02, 5.03], "O55": [4.69, 9.24, 2.19], "O57": [1.77, 8.42, 8.05], "O59": [6.24, 4.01, 4.93], "O60": [6.85, 8.35, 3.97], "O62": [1.77, 8.62, -0.87], "Y66": [0.36, 9.52, 6.73], "Y70": [2.96, 6.69, 7.68], "Y72": [4.17, 2.04, 10.62], "Y73": [4.41, 8.02, 4.13], "Y76": [6.59, 8.77, 1.12], "Y77": [1.6, 5.37, 2.55], "Y79": [7.15, 6.09, 3.7], "Y82": [8.72, 6.26, 7.57], "Y83": [3.48, 11.06, 1.81], "Y84": [4.86, 2.39, 3.33], "Y86": [0.38, 7.84, 9.79], "Y90": [3.09, 8.05, 0.9], "Y92": [6.4, 10.67, 3.83], "Y96": [8.93, 8.64, 5.06], "Y97": [5.66, 5.62, 12.7], "Y99": [5.97, 4.79, 9.18], "Y100": [2.81, 5.1, 10.64], "Y104": [5.8, 7.85, 9.82]}}, {"charge": "−2", "unpaired_electrons": 1, "carriers": "some trapped elsewhere in the film", "formation_energy_in_r2scan_ev": 12.62, "correction_included_in_hse06_ev": 1.02, "atoms_with_most_spin": [{"atom": "O42", "spin": 0.66, "from_where_the_vacancy_was_made_angstrom": 7.1, "bonds": "Y at 2.33, Y at 2.35, Y at 2.38, Y at 2.65 Å"}, {"atom": "O16", "spin": 0.32, "from_where_the_vacancy_was_made_angstrom": 6.9, "bonds": "Y at 2.20, Y at 2.21, Y at 2.21, Y at 2.33 Å"}], "other_minima": [{"uncorrected_energy_over_this_in_hse06_ev": 0.65, "unpaired_electrons": 1, "carriers": "on or beside the defect"}, {"uncorrected_energy_over_this_in_hse06_ev": 0.88, "unpaired_electrons": 1, "carriers": "on or beside the defect"}], "unpaired_electrons_tried_in_either_method": [1], "starts": {"HSE06": 3, "r²SCAN": 14}, "largest_force_ev_per_angstrom": 0.023, "relaxed_positions_of_atoms_that_moved_over_0.15_angstrom": {"O2": [6.38, 3.45, 2.02], "O8": [1.75, 9.61, 5.07], "O11": [7.69, 6.97, 1.7], "O12": [5.06, 7.45, 0.18], "O16": [3.4, 5.98, 12.67], "O19": [11.36, 9.58, 9.12], "O20": [5.08, 6.02, 3.27], "O21": [5.51, 0.83, 1.94], "O23": [4.52, -0.08, 11.0], "O25": [6.44, 1.31, 4.56], "O27": [11.24, -3.49, 5.12], "O31": [7.6, 10.7, 1.83], "O32": [4.07, 6.77, 5.87], "O33": [2.49, 1.44, 0.49], "O35": [4.8, 9.55, 8.96], "O38": [3.12, 0.87, 3.2], "O40": [6.75, 6.64, 8.31], "O42": [1.36, 6.38, 0.28], "O44": [8.79, 9.05, 7.32], "O46": [4.15, 6.3, 9.47], "O49": [10.27, 5.77, 12.28], "O54": [4.7, 10.02, 5.05], "O55": [4.68, 9.22, 2.2], "O57": [1.8, 8.41, 8.07], "O59": [6.21, 3.99, 4.94], "O60": [6.84, 8.35, 4.02], "Y64": [5.95, 2.27, 6.55], "Y66": [0.38, 9.48, 6.75], "Y72": [4.09, 2.06, 10.58], "Y73": [4.38, 8.02, 4.14], "Y76": [6.58, 8.76, 1.12], "Y79": [7.15, 6.11, 3.71], "Y82": [8.72, 6.27, 7.58], "Y84": [4.84, 2.37, 3.32], "Y87": [3.06, 11.22, 5.55], "Y90": [3.03, 7.92, 0.86], "Y92": [6.39, 10.65, 3.84], "Y96": [8.94, 8.63, 5.07], "Y100": [2.73, 5.17, 10.74], "Y104": [5.8, 7.86, 9.83]}}, {"charge": "−3", "unpaired_electrons": 0, "lowest_of_the_charges_tried_at_fermi_levels": "above 1.57 eV", "formation_energy_in_r2scan_ev": 13.38, "correction_included_in_hse06_ev": 1.66, "unpaired_electrons_tried_in_either_method": [0], "starts": {"HSE06": 2, "r²SCAN": 9}, "largest_force_ev_per_angstrom": 0.013, "relaxed_positions_of_atoms_that_moved_over_0.15_angstrom": {"O2": [6.39, 3.43, 2.05], "O3": [4.41, 1.22, 8.49], "O8": [1.76, 9.58, 5.07], "O11": [7.71, 6.99, 1.73], "O12": [5.04, 7.48, 0.18], "O19": [11.39, 9.59, 9.14], "O20": [5.09, 6.01, 3.32], "O21": [5.51, 0.82, 1.94], "O23": [4.56, -0.04, 11.0], "O25": [6.42, 1.28, 4.57], "O31": [7.61, 10.69, 1.83], "O32": [4.03, 6.77, 5.86], "O33": [2.48, 1.43, 0.49], "O35": [4.82, 9.57, 8.95], "O40": [6.74, 6.64, 8.29], "O44": [8.82, 9.02, 7.33], "O54": [4.7, 10.0, 5.08], "O55": [4.76, 9.25, 2.26], "O59": [6.2, 3.96, 4.96], "O60": [6.86, 8.34, 4.07], "Y64": [5.92, 2.26, 6.56], "Y66": [0.39, 9.45, 6.77], "Y72": [4.06, 2.08, 10.57], "Y73": [4.37, 8.01, 4.13], "Y76": [6.58, 8.77, 1.1], "Y79": [7.17, 6.12, 3.73], "Y82": [8.73, 6.29, 7.6], "Y84": [4.83, 2.35, 3.32], "Y87": [3.05, 11.21, 5.53], "Y90": [2.96, 7.82, 0.79], "Y92": [6.37, 10.62, 3.84], "Y96": [8.96, 8.62, 5.07], "Y104": [5.8, 7.86, 9.83]}}]}